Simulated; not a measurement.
{"title": "On bare monoclinic ZrO₂(-111), B(CH₃)₃ converts the oxide: one Zr atom leaves with CH₃ ligands, and the rest of the reagent stays", "sort": "conversion", "process": "A model of a step in thermal atomic layer etching. Materials and reagents are varied systematically, so this pair needn't be a known or workable etch.", "surface": "bare monoclinic ZrO₂(-111). The reacting atom is one of the top Zr atoms, chosen for its low coordination. It starts with 6 O as neighbours.", "notation": "Each energy is that of its equation's right side less the left, so it's negative where energy is released. What isn't in square brackets is a gas.", "series": [{"series": "On oxides, B(CH₃)₃ converts the oxide: a metal atom leaves with CH₃ ligands, and the rest of the reagent stays", "what_changes": "the surface", "here": "bare monoclinic ZrO₂(-111)"}, {"series": "On bare monoclinic ZrO₂(-111), a reagent converts the oxide: one Zr atom leaves with CH₃ ligands, and the rest of the reagent stays", "what_changes": "the reagent", "here": "B(CH₃)₃"}, {"series": "On bare monoclinic ZrO₂(-111), M(CH₃)₃ converts the oxide: one Zr atom leaves with CH₃ ligands, and the rest of the reagent stays", "what_changes": "the central atom M", "here": "B"}], "method": {"slab": "The slab was cut from the bulk crystal, with 3 trilayers, of which the lowest is held. Its back is bare and relaxed. For this record DFT relaxed all but the 36 held atoms of the slab's 108 (Zr₃₆O₇₂), in a periodic cell of 11.97 by 12.18 Å at 114° (1.33 nm²) that is 27.5 Å high.", "dft": "Plane-wave PAW DFT in our DFT code, with a cutoff of 570 eV (around which the plane waves fade out), the Γ point alone, Gaussian smearing of 0.02 eV and a dipole correction. Each gas is one molecule in a box, at the same cutoff. Structures were converged on r²SCAN+rVV10's own forces, to 0.03 eV/Å unless a doubt says otherwise, by our optimiser, in which a learned potential only chooses the next point. Each energy is then a single point with a search for lower electronic states, magnetic ones included. The values in HSE06-D3(BJ), rev-vdW-DF2, RPBE and ωB97M-V are such single points on r²SCAN+rVV10's structures, and not those methods' own minima or saddles. RPBE has no dispersion term, so can put a state that dispersion binds, as it does a large adsorbed molecule, far too high.", "search": "Each changed surface was searched with the potential PET-MAD-S 1.6, learned from r²SCAN without spin, with D3(BJ) added, in 624 relaxations from random starts, short hot dynamics, ligands placed anew and hops of anions. Only forms in which every ligand is whole and bonded to some metal atom or the new centre, and no other metal atom has moved by over 1.6 Å, were counted. Those counts include a deeper search, from new starts and with more moves of anions, for the surface with 2 B in place of its Zr atom, and 2 CH₃ adsorbed. Molecules' shapes and spins were searched with the learned potential OrbMol-v2. DFT relaxed the lowest one or few of each, and its own lowest is given. A lower form may exist."}, "known_errors": ["This sort of step hasn't been checked against measurements on surfaces.", "A search with twice the effort and another seed led DFT to a form of one of the changed surfaces over 0.1 eV lower in 11 of 46 repeated cases (by up to 1.33 eV). Those repeats were made without any deeper search. On halides, slabs with 1.5 to 2.1 times the atoms changed 12 cases' energies by 0.076 eV on average (2.1% of their mean size), and by at most 0.22. VASP, on the same structures and where it found the same total moments, changed 26 cases' energies by 0.035 eV on average (1.3% of their mean size), and by at most 0.18. A finer k-mesh changed 24 cases' energies by 0.007 eV on average (0.2% of their mean size), and by at most 0.08.", "With two or more ligands on the atom, one search alone can miss a far lower form. ", "Molecules and crystals passed our check of the changes between like cases, against measured or tabulated enthalpies, which include the vibrations that these energies lack. r²SCAN+rVV10's mean errors, with their shares of the enthalpies' mean size, were 0.17 eV (5%) for 19 sublimations of halides, 0.10 eV (9%) for 13 gaseous dimers and adducts, 0.31 eV (33%) for 9 gas reactions that each exchange two to four F for Cl (half of it from InF₃ alone) and 0.33 eV (35%) for 4 reactions that form gaseous acetylacetonates. In the first two groups its values mostly lie above the enthalpies. On r²SCAN+rVV10's structures the four shares were 4, 8, 50 and 52% in HSE06-D3(BJ); 11, 10, 39 and 46% in rev-vdW-DF2; 43, 42, 41 and 53% in RPBE; 4, 5, 35 and 24% in ωB97M-V.", "Energies are electronic ones, extrapolated to no smearing, with no zero-point, thermal or entropy terms and no spin–orbit coupling. They hold for this slab and coverage, and the slab's size wasn't varied for this case.", "These are differences between minima. No barrier was calculated, nor any decomposition of the ligands, and each gas is the one written molecule, though some would condense or form larger ones.", "A conversion counts from the free reagent and the bare surface, so it includes the binding of all that stays. The merely adsorbed reagent may lie far lower, so a negative value doesn't show that the oxide is etched."], "values": [{"quantity": "energy of the conversion", "definition": "[the starting surface] + 2 B(CH₃)₃ → [the surface with 2 B in place of its Zr atom, and 2 CH₃ adsorbed] + Zr(CH₃)₄", "eV": {"r²SCAN+rVV10": 3.59, "HSE06-D3(BJ)": 3.54, "rev-vdW-DF2": 3.78, "RPBE": 4.45, "ωB97M-V": 3.48}, "agreement": "The 4 methods with dispersion agree on the sign, and span 0.30 eV, or 8% of r²SCAN+rVV10's value. RPBE, without dispersion, has the same sign as r²SCAN+rVV10."}], "notes": ["In the converted surface, 1 of the surface's own O has changed site. That state's energy includes this, on which the methods can differ much."], "states": {"about": "All of these are r²SCAN+rVV10's, unless a key names another method. An atom's number is its place in the cell, and a bonded neighbour is any atom within about 1.3 times the sum of the covalent radii. A slab's gap and edges are those of the whole thin slab at its k-points, surface states and underside included, so they aren't the material's own. Where a molecule has no bound empty level, its LUMO is a state of its box. The dipole is the whole cell's, and is positive where its positive end is on top. Numbers differ from state to state. Positions are those of the reacting atom, its ligands and their bonded neighbours, or of the atoms around a vacancy, with the vacuum along +z.", "each": [{"state": "the starting surface", "formula": "Zr₃₆O₇₂", "bonded_neighbours_Å": {"Zr99": "O106 1.98, O75 2.00, O96 2.13, O78 2.26, O105 2.27, O102 2.28"}, "bonds_that_tie_it_to_the_surface_Å": {"Zr99": [1.98, 2.0, 2.13, 2.26, 2.27, 2.28]}, "bader_charges_e": {"Zr99": 2.65}, "gap_eV": {"r²SCAN+rVV10": 4.17, "HSE06-D3(BJ)": 5.26}, "band_edges_from_the_vacuum_eV": {"r²SCAN+rVV10": {"highest_filled": -6.88, "lowest_empty": -2.71}, "HSE06-D3(BJ)": {"highest_filled": -7.57, "lowest_empty": -2.31}}, "dipole_e_Å": 0.0, "positions_Å": "O75 -0.26 2.79 12.31; O78 -3.07 3.64 12.66; O96 0.11 5.24 13.88; Zr99 -1.19 3.55 13.91; O102 -2.42 1.66 14.27; O105 -2.34 5.45 14.36; O106 0.34 2.67 14.81"}, {"state": "B(CH₃)₃", "formula": "BC₃H₉", "bonded_neighbours_Å": {"B1": "C10 1.57, C2 1.57, C6 1.57"}, "bader_charges_e": {"B1": 2.08, "C10": -0.67}}, {"state": "the surface with 2 B in place of its Zr atom, and 2 CH₃ adsorbed", "formula": "Zr₃₅B₂C₂H₆O₇₂", "other_starts_relaxed_by_dft_lie_higher_by_eV": [0.07, 0.13, 0.21, 0.28], "bonded_neighbours_Å": {"B108": "O105 1.33, O96 1.39, O104 1.40, Zr93 2.60", "B109": "O105 1.46, O101 1.46, O75 1.49, O78 1.54"}, "bonds_that_tie_it_to_the_surface_Å": {"B108": [1.33, 1.39, 1.4], "B109": [1.46, 1.46, 1.49, 1.54]}, "ligands'_bonds_to_metal_atoms_Å": ["CH₃: C110–Zr89 2.26", "CH₃: C114–Zr88 2.35"], "bader_charges_e": {"B108": 2.42, "B109": 2.44, "C110": -0.49, "C114": -0.48, "sum over the ligands": -1.14}, "gap_eV": {"r²SCAN+rVV10": 3.07, "HSE06-D3(BJ)": 4.02}, "band_edges_from_the_vacuum_eV": {"r²SCAN+rVV10": {"highest_filled": -5.95, "lowest_empty": -2.89}, "HSE06-D3(BJ)": {"highest_filled": -6.52, "lowest_empty": -2.51}}, "dipole_e_Å": -0.1, "positions_Å": "O75 -0.42 2.43 12.40; O78 -2.74 3.44 12.71; Zr88 2.17 5.89 13.51; Zr89 -4.21 2.09 13.60; Zr93 -1.04 7.32 13.54; O96 0.16 5.67 14.39; O101 -2.11 1.54 13.93; O104 -2.13 5.64 14.34; O105 -0.90 3.54 14.40; B108 -0.97 4.87 14.42; B109 -1.53 2.74 13.34; C110 -4.09 2.66 15.78; H111 -4.94 3.20 16.21; H112 -4.03 1.69 16.30; H113 -3.17 3.20 16.05; C114 2.63 6.98 15.55; H115 2.25 6.10 16.09; H116 3.62 7.15 15.99; H117 2.01 7.83 15.88"}, {"state": "Zr(CH₃)₄", "formula": "ZrC₄H₁₂", "bonded_neighbours_Å": {"Zr1": "C2 2.22, C14 2.22, C6 2.22, C10 2.22"}, "bader_charges_e": {"Zr1": 2.2, "C2": -0.52, "C6": -0.52, "C10": -0.52, "C14": -0.52}, "homo_lumo_gap_eV": {"r²SCAN+rVV10": 4.87, "HSE06-D3(BJ)": 5.87}, "positions_Å": "Zr1 8.89 8.48 8.86; C2 8.37 10.13 7.47; H3 7.46 9.90 6.90; H4 8.20 11.07 8.02; H5 9.17 10.31 6.75; C6 10.84 7.61 8.26; H7 10.77 6.52 8.14; H8 11.19 8.03 7.32; H9 11.61 7.80 9.02; C10 7.32 6.92 8.77; H11 7.73 5.96 8.41; H12 6.87 6.74 9.75; H13 6.51 7.20 8.08; C14 9.03 9.27 10.92; H15 8.90 10.36 10.95; H16 8.26 8.83 11.57; H17 10.00 9.04 11.37"}]}, "run_times": ["r²SCAN+rVV10 relaxation in our DFT code, with the learned potential PET-MAD choosing the steps, 6 runs (108 to 117 atoms): 32 to 157 s each on 16 vCPUs (AMD EPYC, Intel Xeon).", "r²SCAN+rVV10 single point in our DFT code, with a search for lower electronic states, 6 runs (108 to 117 atoms): 66 to 394 s each on 16 vCPUs (AMD EPYC, Intel Xeon).", "search for low forms with the learned potential PET-MAD and D3(BJ), 3 runs (111 to 117 atoms): 2,020 to 5,192 s each on 16 vCPUs (AMD EPYC, Intel Xeon).", "search for low forms with the learned potential PET-MAD and D3(BJ), 2 runs (108 to 111 atoms): 1,792 to 2,085 s each on 32 vCPUs (AMD EPYC, Intel Xeon).", "rev-vdW-DF2 single point in our DFT code, with a search for lower electronic states, 2 runs (108 to 117 atoms): 32 to 49 s each on 16 vCPUs (AMD EPYC).", "RPBE single point in our DFT code, with a search for lower electronic states, 2 runs (108 to 117 atoms): 24 to 33 s each on 16 vCPUs (AMD EPYC).", "HSE06-D3(BJ) single point in our DFT code, with a search for lower electronic states (108 atoms): 20 s on one H200.", "ωB97M-V single point in our DFT code, with a search for lower electronic states (108 atoms): 36 s on one H200.", "search for a molecule's low forms with the learned potential OrbMol-v2, 2 runs (13 to 17 atoms): 21 to 33 s each on 8 vCPUs (AMD EPYC).", "r²SCAN+rVV10 relaxation of a molecule in our DFT code, with the learned potential OrbMol-v2 choosing the steps, 2 runs (13 to 17 atoms): 19 to 104 s each on 16 vCPUs (AMD EPYC).", "r²SCAN+rVV10 single point of a molecule in our DFT code, with a search for lower electronic states, 2 runs (13 to 17 atoms): 42 to 111 s each on 8 vCPUs (AMD EPYC).", "rev-vdW-DF2 single point of a molecule in our DFT code, with a search for lower electronic states, 2 runs (13 to 17 atoms): 24 to 59 s each on 8 vCPUs (AMD EPYC).", "RPBE single point of a molecule in our DFT code, with a search for lower electronic states, 2 runs (13 to 17 atoms): 14 to 34 s each on 8 vCPUs (AMD EPYC).", "HSE06-D3(BJ) single point of a molecule in our DFT code, with a search for lower electronic states (13 atoms): 39 s on 8 vCPUs (AMD EPYC).", "a run of our DFT code that needed more memory (13 atoms): 47 s on 8 vCPUs (AMD EPYC).", "ωB97M-V single point of a molecule in our DFT code, with a search for lower electronic states, 2 runs (13 to 17 atoms): 16 to 17 s each on one H200.", "HSE06-D3(BJ) single point in our DFT code, with a search for lower electronic states (117 atoms): 23 s on one H100.", "ωB97M-V single point in our DFT code, with a search for lower electronic states (117 atoms): 55 s on one H100.", "HSE06-D3(BJ) single point of a molecule in our DFT code, with a search for lower electronic states (17 atoms): 13 s on one H200."]}